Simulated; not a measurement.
{"formula": "Ca3Pd2Sb2", "space_group": "Pbcm", "property": "plasma frequency and Fermi velocity", "method": {"name": "r²SCAN", "program": "The DFT code and BoltzTraP2 26.3.1", "known_error": "In our tests on 28 metals, its plasma frequencies missed the measured ones by 13% in the median and were mostly too high, most of all in the magnets Fe and FeSn, at 1.7 and 2.6 times the measured."}, "notes": ["BoltzTraP2 interpolated the bands from 1016 irreducible k-points. The sums over the Fermi surface are at 300 K, without spin–orbit coupling. The plasma frequency is Drude's, unscreened. All electrons are taken to have one mean free path λ, which isn't calculated. Correlations that make electrons heavier are left out."], "caution": "Some of these results are doubtful; see the notes after them.", "values": {"plasma_frequency_eV": 0.87, "rms_fermi_velocity_1e5_m_per_s": 2.0, "resistivity_times_mean_free_path_1e-16_ohm_m2": 140, "lowest_plasma_frequency_eV": 0.72, "highest_plasma_frequency_eV": 1.04, "resistivity_times_mean_free_path_along_best_axis_1e-16_ohm_m2": 106, "resistivity_times_mean_free_path_along_worst_axis_1e-16_ohm_m2": 182}, "structure": {"cell": {"a": 5.765, "b": 8.535, "c": 13.853}, "sites": [["Ca", "4d", 0.1456, 0.2372, 0.25], ["Ca", "8e", 0.3532, 0.6026, 0.0995], ["Pd", "8e", 0.1141, 0.5423, 0.5892], ["Sb", "4c", 0.1853, 0.25, 0], ["Sb", "4d", 0.3547, 0.8895, 0.25]], "relaxed_in": "r²SCAN", "starting_structure": "a calculated one from the Alexandria database"}, "ground_state": {"method": "r²SCAN", "program": "dft", "energy_above_hull_meV_per_atom": 6, "magnetic_order": "none"}, "notes_on_the_results": {"notes": ["The plasma frequency is 1.04 eV along b, 0.81 along a and 0.72 along c, with a root mean square of 0.87. On their own k-mesh, these sums have 0.18 states per eV and atom at the Fermi level.", "The resistivity times λ is 106 × 10⁻¹⁶ Ω m² along b, 153 along a and 182 along c, with a harmonic mean of 140.", "In this method it has few carriers, whose number rests on a slight overlap of the bands, so these figures are only rough.", "The remaining notes are on the crystal's structure and ground state.", "The ground state's bands, in r²SCAN, touch or overlap only slightly, and that functional can close a real gap."]}, "run_times": {"this_property": ["r²SCAN single point with band energies, 10 runs (28 atoms, 105 k-points): from 40 s (bands at 30 k-points) to 3.5 min (bands at 508 k-points) on 16 vCPUs (Intel Xeon), summing to 22 min.", "BoltzTraP2, band interpolation and Boltzmann transport, 5 runs (28 atoms, 6 bands): from 2 s (30 irreducible k-points) to 6 s (1,016 irreducible k-points) on 4 vCPUs (Intel Xeon), summing to 15 s.", "Together these used 6.0 vCPU-hours."]}}